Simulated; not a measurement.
{"material": "ScZn on AlN(0001)", "family": "contacts to nitride semiconductors", "design": {"semiconductor": "AlN", "face": "(0001)", "contact": "ScZn"}, "name": "ScZn on AlN(0001)", "semiconductor": "AlN", "semiconductor_face": "(0001)", "contact": "ScZn", "contact_structure": "relaxed from COD 1527719", "contact_space_group": "Pm-3m", "spin": "none, so any magnetic order is left out", "terminating_element": null, "segregated_element": null, "method": "Periodic cells of alternating semiconductor and contact, each with two interfaces and its own orientation of the contact, which takes the strain. The learned potential PET-MAD chose each cell's endings and arrangement. Our DFT code then relaxed all but the semiconductor's middle in r²SCAN (PAW, 480 eV). A barrier joins r²SCAN's Fermi level to the bulk's HSE06 band edges through the electrostatic potential in that middle, with spin–orbit coupling in the valence edge. It is the named face's, and the interface energy is the mean of that face's and the opposite one's. The interface energy is against the bulk semiconductor and the strained contact, whose strain energy is the learned potential's, at the chemical potentials given, which are in the middle of any range that is left free, and against the pure element for any added atoms. That with no reservoir has each cell at the potentials that favour it least, of those that the two crystals allow. A relaxation has settled once its forces are under 0.12 eV/Å and the next step promises under 0.03 eV, or once they are under 0.35 eV/Å and two steps have gained under 0.03 eV.", "check_against_measurements": {"summary": "This method failed its comparison with measurements on such contacts. Against published electron barriers of 13 contacts on GaN and AlN, it was 1.16 eV off (root mean square), though studies of n-type and p-type layers differ by more than that among themselves. Within one study, the difference between two contacts was 1.00 eV off, which is worse than the 0.42 eV of predicting none. AlGaN₂, BN, most compounds and interface energies are unchecked. That comparison came before the search was made to favour stoichiometric faces, and a rerun of most of its cases was still worse than predicting none. The calculated gaps of GaN and AlN are 3.15 and 5.61 eV, against a measured 3.43 (Liu et al., MRS Proceedings) and 6.02 (Physical Review B 82, 075208, 2010). So these values are this method's, and aren't known to be a real contact's.", "properties": {}}, "notes": ["on this polar face the barrier is rough, as the potential's slope in the semiconductor's middle is followed in a straight line to the face", "every interface is clean and at 0 K; the search lets the outer 3 to 4 Å of each crystal mix, which for a reactive metal can take up most or all of the contact, as that may be only 11 Å thick", "the search is short and can miss the lowest arrangement, and the barriers have no image lowering or band bending", "the k-mesh is shifted to leave out the zone's centre, so states at a band's very edge aren't sampled; a negative barrier means that the Fermi level lies in the band, and its size is rough", "VASP supplied the band edges' small steps from the k-mesh to the true extrema, and the spin–orbit shift", "in choosing the cells, any more or less N than a stoichiometric face has was priced at whichever end of the semiconductor's range of chemical potentials favours it least", "the search could add or remove outer atoms, so the element that meets the contact needn't be the one that usually ends this face"], "caution": "Some of these results are doubtful; see the notes after them.", "electron_barrier_eV": 2.91, "hole_barrier_eV": 2.69, "hse06_band_gap_eV": 5.61, "interface_energy_J_per_m2": 1.33, "interface_energy_with_no_reservoir_J_per_m2": 1.72, "values_are": "means over the cells", "cells_without_a_result": 0, "barrier_standard_error_eV": 0.28, "barrier_standard_error_is": "from these cells' scatter", "chemical_potentials_against_the_elements_eV": {"Al": -1.63, "N": -1.63, "Sc": -0.43, "Zn": -0.43}, "cells": [{"contact_face": "(111)", "contact_strains_percent": [0.7, 0.7], "area_angstrom2": 58.5, "formula": "Al61N63Sc20Zn19", "electron_barrier_eV": 3.19, "hole_barrier_eV": 2.42, "interface_energy_J_per_m2": 1.14, "rough_electron_barrier_at_the_opposite_face_eV": 1.25, "k_mesh": [4, 4, 1], "largest_force_eV_per_angstrom": 0.058, "relaxation_settled": true, "thickest_mixed_layer_angstrom": 0.0, "contact_atoms": 39, "contact_atoms_over_3.6_angstrom_from_the_semiconductors": 24, "structure_from_the_learned_potential": {"lattice_angstrom": [[-1.553, 8.069, 0.0], [-6.212, -5.38, 0.0], [-3.589, 0.942, 34.729]], "species": ["Zn", "Zn", "Zn", "Zn", "Zn", "Sc", "Zn", "Sc", "Sc", "Sc", "Sc", "Sc", "N", "N", "N", "N", "N", "N", "N", "Al", "Al", "Al", "Al", "Al", "Al", "Al", "N", "N", "N", "N", "N", "N", "N", "Al", "Al", "Al", "Al", "Al", "Al", "Al", "N", "N", "N", "N", "N", "N", "N", "Al", "Al", "Al", "Al", "Al", "Al", "Al", "N", "N", "N", "N", "N", "N", "N", "Al", "Al", "Al", "Al", "Al", "Al", "Al", "N", "N", "N", "N", "N", "N", "N", "Al", "Al", "Al", "Al", "Al", "Al", "Al", "N", "N", "N", "N", "N", "N", "N", "Al", "Al", "Al", "Al", "Al", "Al", "Al", "N", "N", "N", "N", "N", "N", "N", "Al", "Al", "Al", "Al", "Al", "Al", "Al", "N", "N", "N", "N", "N", "N", "N", "Al", "Al", "Al", "Al", "Al", "Al", "Al", "N", "N", "N", "N", "N", "N", "N", "Al", "Al", "Al", "Al", "Al", "Sc", "Sc", "Zn", "Zn", "Zn", "Zn", "Sc", "Sc", "Sc", "Zn", "Zn", "Zn", "Sc", "Sc", "Sc", "Zn", "Zn", "Zn", "Sc", "Sc", "Sc", "Zn", "Zn", "Zn", "Sc", "Sc", "Sc"], "cartesian_positions_angstrom": [[-0.982, 1.941, -14.379], [-5.906, 1.039, -14.387], [-4.119, 5.188, -14.289], [-1.648, 4.546, -14.226], [-3.083, 0.085, -14.099], [-6.255, 3.622, -13.072], [-6.162, -1.773, -12.656], [-1.52, 6.251, -12.022], [-3.078, 3.528, -12.036], [-4.687, 0.881, -11.945], [-1.53, 0.898, -11.928], [-3.273, -1.817, -11.926], [-3.099, 5.344, -10.425], [-0.051, 0.006, -10.399], [-1.58, 2.64, -10.36], [-3.13, -0.023, -10.363], [-6.228, 0.094, -10.336], [-4.619, 2.657, -10.37], [-4.587, -2.666, -10.293], [-6.16, -3.553, -9.715], [-1.511, 4.45, -9.689], [-6.228, 1.878, -9.659], [-1.567, -0.93, -9.642], [-4.656, 4.433, -9.653], [-4.72, -0.893, -9.629], [-3.106, 1.769, -9.599], [-1.548, 4.478, -7.822], [-6.208, -3.584, -7.831], [-6.218, 1.818, -7.797], [-1.558, -0.909, -7.796], [-4.643, 4.469, -7.792], [-4.67, -0.886, -7.779], [-3.106, 1.78, -7.76], [-4.657, -2.695, -7.174], [-1.542, 2.688, -7.168], [-0.006, 0.013, -7.165], [-6.223, 0.015, -7.165], [-3.098, 5.366, -7.16], [-4.66, 2.688, -7.141], [-3.111, -0.012, -7.142], [-4.658, -2.693, -5.298], [-6.216, 0.003, -5.293], [-3.106, -0.006, -5.28], [-4.66, 2.688, -5.278], [-0.004, 0.003, -5.294], [-1.549, 2.69, -5.295], [-3.103, 5.377, -5.291], [-6.211, -3.585, -4.664], [-1.552, 4.482, -4.663], [-4.663, -0.899, -4.666], [-6.216, 1.794, -4.662], [-1.551, -0.899, -4.661], [-3.103, 1.792, -4.663], [-4.659, 4.484, -4.663], [-6.212, -3.586, -2.781], [-1.553, 4.483, -2.781], [-4.659, -0.897, -2.781], [-6.212, 1.793, -2.781], [-1.553, -0.897, -2.781], [-3.106, 1.793, -2.781], [-4.659, 4.483, -2.781], [-4.659, -2.69, -2.193], [-6.212, 0.0, -2.193], [-3.106, 0.0, -2.193], [-4.659, 2.69, -2.193], [0.0, 0.0, -2.193], [-1.553, 2.69, -2.193], [-3.106, 5.38, -2.193], [-4.659, -2.69, -0.294], [-6.212, 0.0, -0.294], [-3.106, 0.0, -0.294], [-4.659, 2.69, -0.294], [0.0, 0.0, -0.294], [-1.553, 2.69, -0.294], [-3.106, 5.38, -0.294], [-6.212, -3.586, 0.294], [-1.553, 4.483, 0.294], [-4.659, -0.897, 0.294], [-6.212, 1.793, 0.294], [-1.553, -0.897, 0.294], [-3.106, 1.793, 0.294], [-4.659, 4.483, 0.294], [-6.212, -3.586, 2.193], [-1.553, 4.483, 2.193], [-4.659, -0.897, 2.193], [-6.212, 1.793, 2.193], [-1.553, -0.897, 2.193], [-3.106, 1.793, 2.193], [-4.659, 4.483, 2.193], [-4.659, -2.69, 2.781], [-6.212, 0.0, 2.781], [-3.106, 0.0, 2.781], [-4.659, 2.69, 2.781], [0.0, 0.0, 2.781], [-1.553, 2.69, 2.781], [-3.106, 5.38, 2.781], [-4.654, -2.694, 4.691], [-6.211, 0.003, 4.685], [-3.102, -0.0, 4.681], [-4.66, 2.692, 4.689], [-0.003, -0.002, 4.681], [-1.556, 2.692, 4.685], [-3.11, 5.383, 4.687], [-6.215, -3.591, 5.258], [-1.557, 4.488, 5.26], [-4.654, -0.893, 5.258], [-6.216, 1.799, 5.267], [-1.552, -0.896, 5.276], [-3.109, 1.79, 5.264], [-4.653, 4.482, 5.282], [-6.222, -3.591, 7.157], [-4.648, -0.889, 7.158], [-1.556, 4.494, 7.162], [-3.111, 1.784, 7.171], [-6.219, 1.802, 7.175], [-1.548, -0.893, 7.189], [-4.651, 4.48, 7.215], [-1.562, 2.699, 7.713], [-6.206, 0.003, 7.721], [-4.678, -2.682, 7.719], [-4.659, 2.668, 7.765], [-3.098, -0.006, 7.775], [-0.002, 0.008, 7.779], [-3.091, 5.396, 7.793], [-4.765, -2.634, 9.601], [-1.586, 2.714, 9.609], [-6.203, -0.005, 9.62], [-4.658, 2.566, 9.686], [-3.134, 0.002, 9.691], [-6.145, -5.311, 9.698], [-3.027, 5.388, 9.706], [-4.678, -0.894, 10.24], [-6.27, -3.524, 10.246], [-1.501, 4.481, 10.256], [-3.078, 1.782, 10.264], [-6.221, 1.746, 10.281], [-4.709, 4.468, 10.378], [-1.515, -0.847, 10.692], [-6.221, -1.743, 12.452], [-1.747, 1.685, 12.655], [-7.036, 0.778, 12.653], [-3.658, -2.114, 12.762], [-4.242, 0.545, 13.335], [-5.344, -4.52, 13.357], [-2.772, 4.308, 13.467], [-1.556, -0.776, 14.004], [-4.672, 2.795, 14.917], [-6.142, -1.684, 14.848], [-6.896, 0.978, 15.428], [-1.972, 1.789, 15.529], [-3.509, -2.467, 15.437], [-4.265, 0.124, 16.464], [-5.528, -4.368, 16.441], [-2.579, 4.526, 16.549], [-1.57, -0.737, 17.424], [-4.573, 2.744, 17.559], [-6.197, -1.775, 17.567], [-6.715, 0.965, 18.133], [-2.056, 1.874, 18.628], [-3.542, -2.639, 18.119], [-4.24, 0.123, 19.564], [-5.694, -4.536, 19.495], [-2.436, 4.658, 19.556]]}, "structure_relaxed_in_r2scan": {"lattice_angstrom": [[-1.553, 8.069, 0.0], [-6.212, -5.38, 0.0], [-3.528, 1.002, 34.738]], "species": ["Zn", "Zn", "Zn", "Zn", "Zn", "Sc", "Zn", "Sc", "Sc", "Sc", "Sc", "Sc", "N", "N", "N", "N", "N", "N", "N", "Al", "Al", "Al", "Al", "Al", "Al", "Al", "N", "N", "N", "N", "N", "N", "N", "Al", "Al", "Al", "Al", "Al", "Al", "Al", "N", "N", "N", "N", "N", "N", "N", "Al", "Al", "Al", "Al", "Al", "Al", "Al", "N", "N", "N", "N", "N", "N", "N", "Al", "Al", "Al", "Al", "Al", "Al", "Al", "N", "N", "N", "N", "N", "N", "N", "Al", "Al", "Al", "Al", "Al", "Al", "Al", "N", "N", "N", "N", "N", "N", "N", "Al", "Al", "Al", "Al", "Al", "Al", "Al", "N", "N", "N", "N", "N", "N", "N", "Al", "Al", "Al", "Al", "Al", "Al", "Al", "N", "N", "N", "N", "N", "N", "N", "Al", "Al", "Al", "Al", "Al", "Al", "Al", "N", "N", "N", "N", "N", "N", "N", "Al", "Al", "Al", "Al", "Al", "Sc", "Sc", "Zn", "Zn", "Zn", "Zn", "Sc", "Sc", "Sc", "Zn", "Zn", "Zn", "Sc", "Sc", "Sc", "Zn", "Zn", "Zn", "Sc", "Sc", "Sc", "Zn", "Zn", "Zn", "Sc", "Sc", "Sc"], "cartesian_positions_angstrom": [[-1.041, 1.94, -14.367], [-5.926, 0.979, -14.36], [-4.029, 5.209, -14.232], [-1.613, 4.52, -14.179], [-3.11, 0.06, -14.03], [-6.258, 3.618, -13.455], [-6.099, -1.812, -12.695], [-1.562, 6.293, -12.015], [-3.054, 3.501, -12.02], [-4.672, 0.952, -11.926], [-1.578, 0.866, -11.901], [-3.287, -1.823, -11.898], [-3.105, 5.34, -10.373], [-0.052, -0.01, -10.328], [-1.562, 2.65, -10.303], [-3.139, -0.032, -10.324], [-6.224, 0.104, -10.27], [-4.625, 2.665, -10.303], [-4.596, -2.655, -10.21], [-6.159, -3.562, -9.716], [-1.508, 4.458, -9.7], [-6.232, 1.879, -9.644], [-1.574, -0.936, -9.649], [-4.661, 4.438, -9.645], [-4.726, -0.882, -9.619], [-3.101, 1.773, -9.623], [-1.549, 4.482, -7.796], [-6.208, -3.587, -7.795], [-6.218, 1.82, -7.754], [-1.563, -0.91, -7.771], [-4.639, 4.471, -7.757], [-4.669, -0.88, -7.743], [-3.103, 1.779, -7.749], [-4.656, -2.694, -7.188], [-1.541, 2.689, -7.184], [-0.01, 0.013, -7.173], [-6.224, 0.017, -7.172], [-3.096, 5.367, -7.166], [-4.655, 2.687, -7.152], [-3.109, -0.008, -7.152], [-4.658, -2.691, -5.285], [-6.217, 0.004, -5.277], [-3.104, -0.003, -5.267], [-4.657, 2.688, -5.266], [-0.005, 0.003, -5.279], [-1.55, 2.692, -5.285], [-3.102, 5.378, -5.276], [-6.211, -3.584, -4.677], [-1.552, 4.482, -4.673], [-4.662, -0.898, -4.678], [-6.215, 1.795, -4.674], [-1.552, -0.898, -4.671], [-3.102, 1.793, -4.673], [-4.659, 4.484, -4.675], [-6.212, -3.586, -2.781], [-1.553, 4.483, -2.781], [-4.659, -0.897, -2.781], [-6.212, 1.793, -2.781], [-1.553, -0.897, -2.781], [-3.106, 1.793, -2.781], [-4.659, 4.483, -2.781], [-4.659, -2.69, -2.193], [-6.212, 0.0, -2.193], [-3.106, 0.0, -2.193], [-4.659, 2.69, -2.193], [0.0, 0.0, -2.193], [-1.553, 2.69, -2.193], [-3.106, 5.38, -2.193], [-4.659, -2.69, -0.294], [-6.212, 0.0, -0.294], [-3.106, 0.0, -0.294], [-4.659, 2.69, -0.294], [0.0, 0.0, -0.294], [-1.553, 2.69, -0.294], [-3.106, 5.38, -0.294], [-6.212, -3.586, 0.294], [-1.553, 4.483, 0.294], [-4.659, -0.897, 0.294], [-6.212, 1.793, 0.294], [-1.553, -0.897, 0.294], [-3.106, 1.793, 0.294], [-4.659, 4.483, 0.294], [-6.212, -3.586, 2.193], [-1.553, 4.483, 2.193], [-4.659, -0.897, 2.193], [-6.212, 1.793, 2.193], [-1.553, -0.897, 2.193], [-3.106, 1.793, 2.193], [-4.659, 4.483, 2.193], [-4.659, -2.69, 2.781], [-6.212, 0.0, 2.781], [-3.106, 0.0, 2.781], [-4.659, 2.69, 2.781], [0.0, 0.0, 2.781], [-1.553, 2.69, 2.781], [-3.106, 5.38, 2.781], [-4.656, -2.698, 4.678], [-6.213, -0.002, 4.675], [-3.103, -0.004, 4.672], [-4.662, 2.688, 4.677], [-0.005, -0.007, 4.672], [-1.558, 2.689, 4.674], [-3.113, 5.377, 4.675], [-6.216, -3.594, 5.264], [-1.561, 4.486, 5.271], [-4.656, -0.9, 5.266], [-6.216, 1.793, 5.276], [-1.554, -0.904, 5.286], [-3.112, 1.786, 5.272], [-4.655, 4.477, 5.293], [-6.223, -3.594, 7.148], [-4.654, -0.903, 7.153], [-1.565, 4.489, 7.161], [-3.115, 1.779, 7.163], [-6.22, 1.794, 7.17], [-1.553, -0.906, 7.185], [-4.652, 4.472, 7.204], [-1.564, 2.69, 7.726], [-6.21, -0.008, 7.736], [-4.674, -2.697, 7.745], [-4.662, 2.666, 7.791], [-3.104, -0.013, 7.782], [-0.007, 0.002, 7.784], [-3.102, 5.384, 7.827], [-4.745, -2.654, 9.617], [-1.584, 2.702, 9.604], [-6.207, -0.018, 9.622], [-4.662, 2.567, 9.692], [-3.14, -0.0, 9.673], [-6.155, -5.318, 9.676], [-3.047, 5.366, 9.739], [-4.67, -0.902, 10.251], [-6.267, -3.536, 10.261], [-1.506, 4.465, 10.271], [-3.077, 1.771, 10.283], [-6.236, 1.742, 10.282], [-4.717, 4.444, 10.488], [-1.523, -0.836, 10.698], [-6.218, -1.631, 12.481], [-1.824, 1.81, 12.618], [-6.935, 0.958, 12.684], [-3.662, -2.136, 12.823], [-4.178, 0.509, 13.384], [-5.476, -4.378, 13.5], [-2.655, 4.472, 13.568], [-1.548, -0.709, 13.941], [-4.668, 2.827, 14.841], [-5.984, -1.576, 14.881], [-6.87, 1.065, 15.47], [-1.945, 1.888, 15.526], [-3.443, -2.451, 15.491], [-4.286, 0.153, 16.477], [-5.463, -4.285, 16.527], [-2.522, 4.594, 16.615], [-1.537, -0.674, 17.422], [-4.501, 2.789, 17.536], [-6.168, -1.721, 17.6], [-6.66, 1.037, 18.161], [-2.009, 1.916, 18.462], [-3.516, -2.607, 18.165], [-4.204, 0.172, 19.554], [-5.65, -4.491, 19.513], [-2.363, 4.715, 19.511]]}}, {"contact_face": "(111)", "contact_strains_percent": [-1.1, -1.1], "area_angstrom2": 75.2, "formula": "Al80N81Sc29Zn27", "electron_barrier_eV": 2.64, "hole_barrier_eV": 2.97, "interface_energy_J_per_m2": 1.53, "rough_electron_barrier_at_the_opposite_face_eV": 1.73, "k_mesh": [4, 4, 1], "largest_force_eV_per_angstrom": 0.115, "relaxation_settled": true, "thickest_mixed_layer_angstrom": 2.3, "contact_atoms": 56, "contact_atoms_over_3.6_angstrom_from_the_semiconductors": 38, "structure_from_the_learned_potential": {"lattice_angstrom": [[9.318, 0.0, 0.0], [-4.659, 8.069, 0.0], [-0.058, -1.603, 36.768]], "species": ["Sc", "Sc", "Sc", "Sc", "Zn", "Zn", "Zn", "Zn", "Zn", "Zn", "Sc", "Zn", "Sc", "Sc", "Sc", "Sc", "N", "N", "N", "N", "N", "N", "N", "N", "N", "Al", "Al", "Al", "Al", "Al", "Al", "Al", "Al", "Al", "N", "N", "N", "N", "N", "N", "N", "N", "N", "Al", "Al", "Al", "Al", "Al", "Al", "Al", "Al", "Al", "N", "N", "N", "N", "N", "N", "N", "N", "N", "Al", "Al", "Al", "Al", "Al", "Al", "Al", "Al", "Al", "N", "N", "N", "N", "N", "N", "N", "N", "N", "Al", "Al", "Al", "Al", "Al", "Al", "Al", "Al", "Al", "N", "N", "N", "N", "N", "N", "N", "N", "N", "Al", "Al", "Al", "Al", "Al", "Al", "Al", "Al", "Al", "N", "N", "N", "N", "N", "N", "N", "N", "N", "Al", "Al", "Al", "Al", "Al", "Al", "Al", "Al", "Al", "N", "N", "N", "N", "N", "N", "N", "N", "N", "Al", "Al", "Al", "Al", "Al", "Al", "Al", "Al", "Al", "N", "N", "N", "N", "N", "N", "N", "N", "N", "Al", "Al", "Al", "Al", "Al", "Al", "Al", "Al", "Al", "N", "N", "N", "N", "N", "N", "N", "N", "N", "Al", "Al", "Al", "Al", "Al", "Al", "Al", "Sc", "Sc", "Sc", "Sc", "Zn", "Zn", "Zn", "Al", "Zn", "Sc", "Sc", "Sc", "Sc", "Zn", "Zn", "Zn", "Zn", "Sc", "Sc", "Sc", "Sc", "Zn", "Zn", "Zn", "Zn", "Sc", "Sc", "Sc", "Sc", "Zn", "Zn", "Zn", "Zn", "Sc", "Sc", "Sc", "Sc", "Zn", "Zn", "Zn", "Zn"], "cartesian_positions_angstrom": [[-2.501, 4.796, -15.07], [-0.2, 0.809, -15.072], [1.976, 4.726, -14.81], [4.401, 0.743, -14.764], [-2.742, 7.381, -14.137], [4.48, 3.648, -14.094], [2.29, 7.437, -14.094], [-0.295, 3.414, -13.764], [-0.436, 6.121, -13.783], [1.972, 1.933, -13.77], [4.511, 6.189, -12.496], [3.29, 0.104, -12.222], [6.305, 3.688, -11.921], [7.901, 0.922, -11.921], [2.995, 3.398, -11.748], [1.333, 6.271, -11.749], [3.064, 5.355, -10.419], [6.185, 5.32, -10.437], [7.715, 2.658, -10.436], [4.596, 8.07, -10.436], [4.64, 2.744, -10.371], [1.592, 8.024, -10.372], [1.64, 2.725, -10.22], [0.075, 5.435, -10.22], [-1.548, 8.07, -10.23], [-3.12, 7.162, -9.792], [-1.486, 4.521, -9.721], [0.069, 1.827, -9.721], [6.151, 1.756, -9.685], [4.652, 4.514, -9.64], [3.13, 7.149, -9.639], [-0.033, 7.208, -9.586], [3.121, 1.744, -9.587], [1.526, 4.466, -9.545], [-3.119, 7.163, -7.866], [-1.552, 4.483, -7.836], [-0.0, 1.792, -7.836], [6.202, 1.786, -7.819], [4.649, 4.491, -7.788], [3.109, 7.16, -7.788], [0.002, 7.188, -7.738], [3.121, 1.787, -7.738], [1.563, 4.488, -7.71], [7.764, 2.689, -7.197], [-3.101, 5.387, -7.188], [0.011, -0.001, -7.189], [-1.574, 8.057, -7.156], [1.552, 2.678, -7.149], [-0.01, 5.383, -7.148], [4.665, 2.691, -7.147], [6.216, 0.003, -7.147], [3.112, 5.383, -7.12], [0.002, 0.0, -5.304], [-1.553, 2.688, -5.31], [-3.103, 5.38, -5.304], [3.096, -0.007, -5.281], [1.548, 2.684, -5.278], [-0.007, 5.377, -5.277], [6.218, 0.003, -5.278], [4.665, 2.692, -5.278], [3.111, 5.382, -5.261], [3.111, 7.177, -4.661], [6.217, 1.796, -4.664], [4.666, 4.484, -4.661], [-3.11, 7.17, -4.666], [-0.004, 1.791, -4.67], [-1.556, 4.48, -4.67], [-0.002, 7.173, -4.667], [3.105, 1.79, -4.667], [1.549, 4.48, -4.664], [3.106, 7.173, -2.781], [6.212, 1.793, -2.781], [4.659, 4.483, -2.781], [-3.106, 7.173, -2.781], [0.0, 1.793, -2.781], [-1.553, 4.483, -2.781], [0.0, 7.173, -2.781], [3.106, 1.793, -2.781], [1.553, 4.483, -2.781], [0.0, 0.0, -2.193], [-1.553, 2.69, -2.193], [-3.106, 5.38, -2.193], [3.106, 0.0, -2.193], [1.553, 2.69, -2.193], [0.0, 5.38, -2.193], [6.212, 0.0, -2.193], [4.659, 2.69, -2.193], [3.106, 5.38, -2.193], [0.0, 0.0, -0.294], [-1.553, 2.69, -0.294], [-3.106, 5.38, -0.294], [3.106, 0.0, -0.294], [1.553, 2.69, -0.294], [0.0, 5.38, -0.294], [6.212, 0.0, -0.294], [4.659, 2.69, -0.294], [3.106, 5.38, -0.294], [3.106, 7.173, 0.294], [6.212, 1.793, 0.294], [4.659, 4.483, 0.294], [-3.106, 7.173, 0.294], [0.0, 1.793, 0.294], [-1.553, 4.483, 0.294], [0.0, 7.173, 0.294], [3.106, 1.793, 0.294], [1.553, 4.483, 0.294], [3.106, 7.173, 2.193], [6.212, 1.793, 2.193], [4.659, 4.483, 2.193], [-3.106, 7.173, 2.193], [0.0, 1.793, 2.193], [-1.553, 4.483, 2.193], [0.0, 7.173, 2.193], [3.106, 1.793, 2.193], [1.553, 4.483, 2.193], [0.0, 0.0, 2.781], [-1.553, 2.69, 2.781], [-3.106, 5.38, 2.781], [3.106, 0.0, 2.781], [1.553, 2.69, 2.781], [0.0, 5.38, 2.781], [6.212, 0.0, 2.781], [4.659, 2.69, 2.781], [3.106, 5.38, 2.781], [-0.003, -0.005, 4.683], [-1.559, 2.695, 4.696], [-3.103, 5.38, 4.683], [3.116, -0.004, 4.696], [1.559, 2.694, 4.687], [0.001, 5.381, 4.695], [6.21, -0.002, 4.694], [4.659, 2.688, 4.686], [3.099, 5.384, 4.692], [3.102, 7.175, 5.271], [6.206, 1.788, 5.265], [4.656, 4.486, 5.248], [-3.105, 7.173, 5.252], [0.003, 1.792, 5.236], [-1.553, 4.492, 5.267], [0.009, 7.167, 5.282], [3.109, 1.791, 5.264], [1.549, 4.485, 5.273], [0.006, 1.79, 7.126], [4.652, 4.492, 7.14], [-3.105, 7.176, 7.15], [3.112, 1.786, 7.18], [6.203, 1.784, 7.188], [-1.553, 4.501, 7.199], [1.543, 4.484, 7.2], [3.1, 7.182, 7.2], [0.026, 7.157, 7.228], [-1.538, 2.682, 7.682], [0.013, 0.014, 7.711], [1.544, 2.673, 7.727], [4.651, 2.72, 7.741], [6.182, 5.394, 7.738], [-1.551, 8.054, 7.741], [3.116, 5.375, 7.745], [6.219, 0.007, 7.791], [-0.001, 5.369, 7.795], [-1.524, 2.677, 9.57], [4.703, 2.756, 9.621], [1.471, 2.688, 9.615], [0.021, 0.031, 9.616], [-1.531, 7.945, 9.625], [3.063, 5.404, 9.638], [-3.122, 5.43, 9.634], [6.236, 0.036, 9.839], [-0.021, 5.323, 9.866], [6.224, 1.912, 10.166], [-1.673, 4.433, 10.163], [1.607, 4.431, 10.208], [3.181, 7.153, 10.215], [-3.112, 7.183, 10.257], [-0.028, 1.798, 10.29], [-0.016, 7.16, 10.357], [3.124, 1.756, 10.415], [4.66, 4.539, 10.693], [6.52, 0.327, 12.472], [-0.15, 4.949, 12.451], [6.837, 3.207, 12.565], [4.397, 7.276, 12.591], [1.999, 3.215, 12.717], [1.875, 0.56, 12.753], [-0.56, 7.521, 12.951], [-2.815, 5.801, 13.76], [4.378, 2.188, 13.778], [2.46, 5.708, 13.783], [-0.307, 1.928, 13.911], [4.448, 4.577, 15.295], [6.731, 0.547, 15.169], [-0.225, 4.55, 15.104], [2.207, 0.53, 15.198], [6.79, 3.222, 15.795], [4.436, 7.334, 15.766], [2.05, 3.241, 15.919], [-0.171, 7.192, 15.756], [-0.274, 1.875, 16.92], [-2.605, 5.925, 16.82], [4.446, 1.882, 16.755], [2.191, 5.94, 16.83], [4.392, 4.517, 18.033], [6.706, 0.521, 17.925], [-0.186, 4.599, 17.844], [2.142, 0.574, 17.857], [6.814, 3.237, 18.737], [4.446, 7.276, 18.693], [2.062, 3.217, 19.037], [-0.306, 7.219, 18.925], [2.101, 6.065, 19.846], [4.557, 1.807, 19.846], [-2.622, 5.888, 19.792], [-0.339, 1.805, 19.824], [4.279, 4.485, 21.063], [6.704, 0.504, 22.306], [-0.198, 4.593, 20.529], [2.148, 0.555, 20.548]]}, "structure_relaxed_in_r2scan": {"lattice_angstrom": [[9.318, 0.0, 0.0], [-4.659, 8.069, 0.0], [-0.03, -1.62, 36.678]], "species": ["Sc", "Sc", "Sc", "Sc", "Zn", "Zn", "Zn", "Zn", "Zn", "Zn", "Sc", "Zn", "Sc", "Sc", "Sc", "Sc", "N", "N", "N", "N", "N", "N", "N", "N", "N", "Al", "Al", "Al", "Al", "Al", "Al", "Al", "Al", "Al", "N", "N", "N", "N", "N", "N", "N", "N", "N", "Al", "Al", "Al", "Al", "Al", "Al", "Al", "Al", "Al", "N", "N", "N", "N", "N", "N", "N", "N", "N", "Al", "Al", "Al", "Al", "Al", "Al", "Al", "Al", "Al", "N", "N", "N", "N", "N", "N", "N", "N", "N", "Al", "Al", "Al", "Al", "Al", "Al", "Al", "Al", "Al", "N", "N", "N", "N", "N", "N", "N", "N", "N", "Al", "Al", "Al", "Al", "Al", "Al", "Al", "Al", "Al", "N", "N", "N", "N", "N", "N", "N", "N", "N", "Al", "Al", "Al", "Al", "Al", "Al", "Al", "Al", "Al", "N", "N", "N", "N", "N", "N", "N", "N", "N", "Al", "Al", "Al", "Al", "Al", "Al", "Al", "Al", "Al", "N", "N", "N", "N", "N", "N", "N", "N", "N", "Al", "Al", "Al", "Al", "Al", "Al", "Al", "Al", "Al", "N", "N", "N", "N", "N", "N", "N", "N", "N", "Al", "Al", "Al", "Al", "Al", "Al", "Al", "Sc", "Sc", "Sc", "Sc", "Zn", "Zn", "Zn", "Al", "Zn", "Sc", "Sc", "Sc", "Sc", "Zn", "Zn", "Zn", "Zn", "Sc", "Sc", "Sc", "Sc", "Zn", "Zn", "Zn", "Zn", "Sc", "Sc", "Sc", "Sc", "Zn", "Zn", "Zn", "Zn", "Sc", "Sc", "Sc", "Sc", "Zn", "Zn", "Zn", "Zn"], "cartesian_positions_angstrom": [[-2.514, 4.763, -15.139], [-0.243, 0.817, -15.169], [1.895, 4.705, -14.728], [4.3, 0.697, -14.71], [-2.926, 7.284, -14.053], [4.472, 3.667, -14.075], [2.299, 7.438, -14.069], [-0.384, 3.367, -13.781], [-0.617, 6.102, -13.68], [1.833, 1.778, -13.66], [4.376, 6.103, -12.375], [3.278, 0.102, -12.187], [6.349, 3.762, -11.973], [8.07, 0.949, -12.004], [2.963, 3.359, -11.778], [1.292, 6.287, -11.767], [3.08, 5.369, -10.389], [6.189, 5.321, -10.382], [7.724, 2.664, -10.399], [4.601, 8.084, -10.376], [4.633, 2.724, -10.293], [1.564, 8.022, -10.283], [1.641, 2.731, -10.161], [0.076, 5.437, -10.165], [-1.559, 8.066, -10.187], [-3.129, 7.158, -9.784], [-1.486, 4.514, -9.711], [0.062, 1.84, -9.699], [6.162, 1.757, -9.703], [4.652, 4.492, -9.649], [3.111, 7.17, -9.649], [-0.031, 7.213, -9.571], [3.13, 1.747, -9.576], [1.543, 4.481, -9.545], [-3.12, 7.164, -7.824], [-1.551, 4.481, -7.801], [-0.002, 1.797, -7.795], [6.206, 1.789, -7.792], [4.649, 4.492, -7.764], [3.112, 7.161, -7.763], [-0.005, 7.19, -7.7], [3.12, 1.782, -7.704], [1.569, 4.492, -7.687], [7.759, 2.688, -7.198], [-3.103, 5.385, -7.195], [0.008, -0.0, -7.192], [-1.578, 8.056, -7.153], [1.556, 2.682, -7.159], [-0.007, 5.386, -7.159], [4.669, 2.692, -7.161], [6.218, 0.006, -7.162], [3.117, 5.387, -7.128], [0.002, 0.001, -5.286], [-1.554, 2.69, -5.29], [-3.104, 5.38, -5.287], [3.094, -0.006, -5.257], [1.549, 2.686, -5.263], [-0.006, 5.377, -5.263], [6.218, 0.004, -5.266], [4.665, 2.693, -5.266], [3.112, 5.383, -5.248], [3.11, 7.178, -4.674], [6.216, 1.795, -4.677], [4.666, 4.484, -4.674], [-3.111, 7.169, -4.677], [-0.003, 1.793, -4.682], [-1.555, 4.481, -4.682], [-0.001, 7.173, -4.682], [3.106, 1.792, -4.681], [1.55, 4.481, -4.678], [3.106, 7.173, -2.781], [6.212, 1.793, -2.781], [4.659, 4.483, -2.781], [-3.106, 7.173, -2.781], [0.0, 1.793, -2.781], [-1.553, 4.483, -2.781], [0.0, 7.173, -2.781], [3.106, 1.793, -2.781], [1.553, 4.483, -2.781], [0.0, 0.0, -2.193], [-1.553, 2.69, -2.193], [-3.106, 5.38, -2.193], [3.106, 0.0, -2.193], [1.553, 2.69, -2.193], [0.0, 5.38, -2.193], [6.212, 0.0, -2.193], [4.659, 2.69, -2.193], [3.106, 5.38, -2.193], [0.0, 0.0, -0.294], [-1.553, 2.69, -0.294], [-3.106, 5.38, -0.294], [3.106, 0.0, -0.294], [1.553, 2.69, -0.294], [0.0, 5.38, -0.294], [6.212, 0.0, -0.294], [4.659, 2.69, -0.294], [3.106, 5.38, -0.294], [3.106, 7.173, 0.294], [6.212, 1.793, 0.294], [4.659, 4.483, 0.294], [-3.106, 7.173, 0.294], [0.0, 1.793, 0.294], [-1.553, 4.483, 0.294], [0.0, 7.173, 0.294], [3.106, 1.793, 0.294], [1.553, 4.483, 0.294], [3.106, 7.173, 2.193], [6.212, 1.793, 2.193], [4.659, 4.483, 2.193], [-3.106, 7.173, 2.193], [0.0, 1.793, 2.193], [-1.553, 4.483, 2.193], [0.0, 7.173, 2.193], [3.106, 1.793, 2.193], [1.553, 4.483, 2.193], [0.0, 0.0, 2.781], [-1.553, 2.69, 2.781], [-3.106, 5.38, 2.781], [3.106, 0.0, 2.781], [1.553, 2.69, 2.781], [0.0, 5.38, 2.781], [6.212, 0.0, 2.781], [4.659, 2.69, 2.781], [3.106, 5.38, 2.781], [-0.003, -0.004, 4.669], [-1.558, 2.696, 4.682], [-3.102, 5.38, 4.672], [3.118, -0.004, 4.684], [1.559, 2.694, 4.674], [0.002, 5.382, 4.681], [6.21, -0.004, 4.68], [4.66, 2.689, 4.676], [3.098, 5.385, 4.679], [3.103, 7.176, 5.286], [6.207, 1.785, 5.274], [4.656, 4.488, 5.257], [-3.104, 7.175, 5.262], [0.004, 1.792, 5.249], [-1.549, 4.494, 5.28], [0.011, 7.166, 5.3], [3.108, 1.791, 5.277], [1.549, 4.486, 5.287], [0.008, 1.793, 7.124], [4.652, 4.494, 7.135], [-3.104, 7.18, 7.144], [3.11, 1.788, 7.174], [6.203, 1.78, 7.173], [-1.549, 4.503, 7.189], [1.543, 4.486, 7.193], [3.099, 7.182, 7.194], [0.028, 7.155, 7.224], [-1.539, 2.681, 7.698], [0.012, 0.017, 7.738], [1.544, 2.677, 7.761], [4.654, 2.718, 7.754], [6.185, 5.396, 7.751], [-1.549, 8.054, 7.765], [3.114, 5.375, 7.771], [6.22, 0.008, 7.825], [0.004, 5.368, 7.838], [-1.525, 2.678, 9.558], [4.712, 2.755, 9.611], [1.472, 2.691, 9.63], [0.019, 0.037, 9.62], [-1.528, 7.943, 9.628], [3.066, 5.406, 9.644], [-3.114, 5.439, 9.624], [6.238, 0.033, 9.829], [-0.017, 5.322, 9.866], [6.229, 1.917, 10.198], [-1.677, 4.427, 10.177], [1.623, 4.429, 10.279], [3.186, 7.153, 10.253], [-3.115, 7.189, 10.281], [-0.035, 1.804, 10.346], [-0.012, 7.161, 10.391], [3.139, 1.755, 10.443], [4.674, 4.538, 10.691], [6.505, 0.335, 12.469], [-0.179, 4.926, 12.444], [6.842, 3.192, 12.516], [4.4, 7.242, 12.595], [2.02, 3.198, 12.711], [1.874, 0.554, 12.729], [-0.566, 7.496, 12.945], [-2.824, 5.783, 13.727], [4.388, 2.167, 13.745], [2.454, 5.689, 13.705], [-0.335, 1.92, 13.851], [4.426, 4.552, 15.206], [6.716, 0.537, 15.173], [-0.243, 4.546, 15.083], [2.166, 0.535, 15.165], [6.786, 3.224, 15.75], [4.43, 7.32, 15.704], [2.027, 3.228, 15.893], [-0.212, 7.183, 15.765], [-0.318, 1.843, 16.838], [-2.629, 5.914, 16.795], [4.437, 1.861, 16.693], [2.174, 5.947, 16.746], [4.371, 4.494, 17.952], [6.666, 0.494, 17.95], [-0.188, 4.584, 17.82], [2.126, 0.565, 17.838], [6.818, 3.222, 18.657], [4.444, 7.245, 18.593], [2.04, 3.194, 19.02], [-0.353, 7.181, 18.917], [2.085, 5.992, 19.777], [4.503, 1.81, 19.782], [-2.651, 5.86, 19.745], [-0.329, 1.795, 19.714], [4.271, 4.453, 21.039], [6.671, 0.454, 22.193], [-0.228, 4.572, 20.512], [2.141, 0.525, 20.549]]}}], "notes_on_the_results": {"notes": ["in 1 of its 2 cells the two crystals have mixed, so the interface isn't abrupt: the barrier there is that of the mixed layer found, and not of the contact's own crystal and face, and the interface energy includes the heat of that reaction, as far as this thin cell and short search let it go", "the search could add or remove atoms at the chemical potentials given, as if from a reservoir, and the interface energy includes what that gained; had the two crystals been their only source, with pure elements left over, the same cells would give 1.72 J/m², or less if those elements reacted in turn"]}, "run_times": ["structure search with the learned potential PET-MAD, 2 runs (163 to 217 atoms): 910 to 1,131 s each on 16 vCPUs (AMD EPYC).", "r²SCAN relaxation in our DFT code, 2 runs (163 to 217 atoms): 206 to 352 s each on 16 vCPUs (AMD EPYC).", "r²SCAN single point in our DFT code (163 atoms): 1,010 s on 16 vCPUs (Intel Xeon).", "r²SCAN single point in our DFT code (217 atoms): 297 s on 16 vCPUs (AMD EPYC)."]}